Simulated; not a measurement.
{"formula": "Ca2RuSn2", "space_group": "C2/m", "property": "Mössbauer parameters", "of": {"nucleus": "119Sn"}, "method": {"name": "r²SCAN", "program": "dft", "known_error": "In our tests its isomer shifts missed 27 measured ones by 0.12 mm/s on average, and its splittings were typically a quarter off, and too large for tin(II)."}, "notes": ["The parameters are for atoms at rest. Velocities are for the γ ray of 23.87 keV. The splitting has the sign of eQVzz, for the excited level's tabulated quadrupole moment Q of −132 mb (Stone, IAEA, INDC(NDS)-0833, 2021). A site's number counts its element's sites in the structure's order.", "The isomer shift is against CaSnO₃ or SnO₂, from the density at the nucleus by a straight line that is fitted to the measured shifts of 27 sites. How well it ranks similar crystals hasn't been tested.", "Spin–orbit coupling is left out, which can move the gradients at and beside Sn. In our tests it moved some heavy elements' by next to nothing, and Bi's in Bi₂Se₃ by over half."], "values": {"sites": {"Sn1": {"isomer_shift_mm_per_s": 1.86, "quadrupole_splitting_mm_per_s": -1.4, "Vzz_1e21_V_per_m2": 15.3, "asymmetry": 0.8, "Vzz_axis": "at 64° to its shortest bond (to Ru)"}, "Sn2": {"isomer_shift_mm_per_s": 1.89, "quadrupole_splitting_mm_per_s": -1.06, "Vzz_1e21_V_per_m2": 12.2, "asymmetry": 0.51, "Vzz_axis": "at 71° to its shortest bond (to Ru)"}}, "mean_isomer_shift_mm_per_s": 1.87}, "structure": {"cell": {"a": 11.32, "b": 4.662, "c": 11.181, "beta": 119.45}, "sites": [["Ca", "4i", 0, 0, 0.1668], ["Ca", "4i", 0.1857, 0, 0.605], ["Ru", "4i", 0.277, 0, 0.1237], ["Sn", "4i", 0.3414, 0, 0.9277], ["Sn", "4i", 0.4965, 0, 0.6312]], "relaxed_in": "r²SCAN", "starting_structure": "a calculated one from the Open Quantum Materials Database"}, "ground_state": {"method": "r²SCAN", "program": "dft", "energy_above_hull_meV_per_atom": 83, "magnetic_order": "none"}, "notes_on_the_results": {"notes": ["By Löwdin's projections, Sn1's valence shell holds 1.39 s and 2.90 p electrons, of which the p orbital along the axis of Vzz holds 0.89 electrons, and the two across it 1.01 each on average; Sn2's valence shell holds 1.42 s and 3.22 p electrons, of which the p orbital along the axis of Vzz holds 0.94 electrons, and the two across it 1.14 each on average. These counts move charge from anions to cations, so they compare only between sites with like neighbours, and to about 0.03 electron. In our tests such counts followed large changes of a gradient, but not always those of about 10%. In a few test crystals an s electron was worth about +3.6 mm/s of shift, and a p electron −0.4."]}, "run_times": {"this_property": ["r²SCAN single point with electric field gradients, 2 runs (10 atoms): 25 s (882 k-points) and 31 s (1,620 k-points) on 16 vCPUs (AMD EPYC).", "r²SCAN single point (10 atoms, 450 k-points): 26 s on 16 vCPUs (AMD EPYC).", "Together these used 22 vCPU-minutes."]}}